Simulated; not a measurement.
{"formula": "NaLi2PuCl6", "space_group": "R3", "property": "refractive index and optical absorption", "method": {"name": "r²SCAN by independent particles, moved to HSE06's gap, without excitons, local fields, phonons or spin–orbit coupling", "program": "dft", "known_error": "We have no test on magnets, and in our tests on 54 other crystals with direct gaps over 1.2 eV, it missed the refractive index measured below the gap by 3% on average."}, "notes": ["Spin–orbit coupling, which is left out, splits a partly filled f shell, and may change the gap and this spectrum markedly.", "The onsets share the error of HSE06's gap. We have no test on such magnets, and in our tests on four magnetic dioxides of actinides HSE06 missed the measured gap by 0.3 eV on average.", "Coordinates of k are in the reciprocal axes of the conventional cell.", "The remaining notes are on the crystal's structure and ground state.", "A partly filled 5f shell has several states in r²SCAN, and a calculation can end in one that is up to 0.1 eV per atom above the lowest, with another gap and another ranking of the magnetic orders.", "r²SCAN puts the filled 5f levels of plutonium too high and the empty ones too low, so the real gap may be much wider than r²SCAN's, as it was by 1.5 to 2 eV in our tests of three dioxides.", "With spin–orbit coupling a gap in r²SCAN is usually too narrow, so it needn't be nearer the real one than the gap without.", "r²SCAN can choose the wrong magnetic order, or give one to a crystal that really has none."], "caution": "Some of these results are doubtful; see the notes after them.", "values": {"refractive_index_at_long_wavelengths": 1.65, "electronic_permittivity": 2.73, "refractive_index_at_589_nm": 1.67, "birefringence_at_long_wavelengths": 0.014, "birefringence_at_589_nm": 0.015, "abbe_number": 54, "onset_of_direct_absorption_at_1_per_μm_eV": 6.17, "onset_above_band_gap_eV": 2.42, "onset_of_direct_absorption_at_10_per_μm_eV": 6.25, "direct_absorption_at_589_nm_per_μm": 0, "efficiency_of_an_ideal_solar_cell_0.5_μm_thick_by_direct_absorption_percent": 0.1}, "structure": {"cell": {"a": 6.711, "c": 18.218}, "sites": [["Na", "3a", 0, 0, 0], ["Li", "3a", 0, 0, 0.2026], ["Li", "3a", 0, 0, 0.7063], ["Pu", "3a", 0, 0, 0.5058], ["Cl", "9b", 0.0349, 0.3422, 0.7721], ["Cl", "9b", 0.0456, 0.7031, 0.2712]], "relaxed_in": "r²SCAN", "starting_structure": "a calculated one from the Alexandria database"}, "ground_state": {"method": "r²SCAN", "program": "dft", "energy_above_hull_meV_per_atom": 26, "magnetic_order": "ferromagnetic", "kind_of_order_is_decided_in_this_method": false}, "notes_on_the_results": {"notes": ["Every transition is moved up by 2.62 eV, which makes the least direct gap 3.76 eV, as in HSE06. That is also its band gap, to within 0.02 eV.", "The transition across r²SCAN's least direct gap, at the zone-boundary point k = (0, 0.5, 1), is forbidden or nearly so: its Kane energy 2|p|²/m is under 0.01 eV. No transition at that point up to 3.0 eV higher has a mean Kane energy of 1 eV.", "Direct absorption that is under 1 per μm, but can still matter in a thick piece, begins at the least direct gap of 3.76 eV.", "Some polarisation reaches 1 per μm at 3.80 eV, but from 3.81 to 6.16 eV none does, and only at 6.18 eV do they all. By axis, it is first reached at 6.17 eV across c and 6.18 eV along c. In between, the strongest absorption falls back to 0.00 per μm, at 4.89 eV.", "Up to 11 eV, the mean ε₂, smoothed by 0.1 eV, has peaks of 1.3 at 6.6 eV, 2.2 at 9.3 eV and 2.9 at 10.1 eV.", "The shift exceeds the gap that it corrects, so the strength of the absorption near the edge is uncertain. Where that absorption is strong, the index is uncertain too, even at long wavelengths. In a magnet one shift for all transitions is crude, and those within an ion's own shell, which colour many such crystals, are missing. Its magnetic order, with its orbitals, has less symmetry than the given structure, and so adds to any difference between polarisations. Domains, or warmth, would average that part out. With Pu, spin–orbit coupling could lower the edge by anything from almost nothing to about 1.2 eV, and no value from this spectrum is corrected for that. If p, d or f levels of Pu form a band edge, spin–orbit coupling mixes them, which can brighten a weak or forbidden transition, though not one that parity forbids, and can shrink the spread between polarisations. r²SCAN misplaces the f levels of Pu, so the transitions from or to them are unreliable.", "A weaker band lies below the main absorption, and the onset at 1 per μm may be either's.", "The remaining notes are on the crystal's structure and ground state.", "The ground state's moments on plutonium are the spins alone, without the orbital moments that spin–orbit coupling brings. The real moments on plutonium, and their order, may be quite different, or they may vanish.", "The magnetic order is undecided, since the lowest states are too close to rank with confidence.", "A distortion to a lower symmetry strains the crystal by up to 0.2% and shifts atoms by up to 0.05 Å, which is averaged out in the structure that is given."]}, "run_times": {"this_property": ["HSE06 single point with band energies, 2 runs (10 atoms, 3×3×3 k-mesh, bands at 12 k-points, spin-polarised): 8.9 to 9.8 min each on 16 vCPUs (Intel Xeon).", "PBEsol+U single point, 2 runs (10 atoms, 12 k-points, spin-polarised): 11 to 79 s each on 4 vCPUs (Intel Xeon).", "PBEsol+U search for the lowest filling of the orbitals (10 atoms, 12 k-points, spin-polarised, light settings): 2.7 min on 4 vCPUs (Intel Xeon).", "r²SCAN single point with independent-particle optics, 2 runs (10 atoms, 180 k-points, spin-polarised): 2.8 min (1 k-point for the optics, 28 empty bands) and 10 min (57 empty bands, k·p interpolation between the k-points) on 16 vCPUs (Intel Xeon).", "Together these used 8.7 vCPU-hours."]}}